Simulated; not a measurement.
{"formula": "CaIrO3", "space_group": "Pnma", "property": "lattice thermal conductivity", "of": {"temperature_K": 300}, "method": {"name": "the phonons' Boltzmann equation with three-phonon, four-phonon and isotope scattering but none by electrons or spins, and wave-like tunnelling between branches, on forces from r²SCAN", "program": "The DFT code, phono3py 4.13 and FourPhonon 1.3, with our own scripts for the force constants", "known_error": "In our test on six metals, against the lattice's part in published calculations that have the electrons' scattering, three came within 15% and three were about 2 to 4 times too high, and four carbides and nitrides that we checked for their high values were 4 to 9 times too high."}, "notes": ["The crystal is taken as perfectly ordered, and any mixing of its elements on one kind of site, as in a solid solution, would usually lower the conductivity, and greatly if their masses differ widely.", "The conductivity is a mean over directions, for the perfect lattice as it is at 0 K, whether or not that survives to this temperature.", "The force constants were fitted to the forces in 70 randomly displaced supercells, without the long-range forces of Born charges, which need a gap.", "The forces are those of the ferromagnetic state that was calculated, at 0 K. Heat that the spins carry is left out, and so is their scattering of phonons. That scattering would lower the lattice's part, above all where the spins are disordered.", "In r²SCAN the crystal has no gap, or one of under 0.1 eV. Heat that electrons carry, which is most of a good metal's, is left out, and so is their scattering of phonons. In our test, InAs, InSb and black phosphorus, whose calculated gaps are under 0.1 eV, came within 13% of their measured conductivities. Cu, TiC and θ-TaN came within 15% of the lattice's part in published calculations that have that scattering, but W was 4 times as high. Al was about 2 to 3.5 times as high as published even without it. TiN, HfN, TaC and NbC, which were checked for their high values, were 4 to 9 times as high as published lattice parts.", "The strongest bonds set the cubic forces' share, which says little of a loosely held atom.", "The carriers' medians are weighted by the heat that each mode carries, and that of the free path needn't be the product of the other two. These medians follow whichever modes still carry the heat, so more scattering can raise them.", "Branches are counted from the lowest at each wavevector.", "The phonons' mesh has 315 wavevectors, and a listed mode's share of the heat is that of all its equivalent wavevectors together. The modes nearest Γ also stand for the longer waves that the mesh misses, so their shares, and those of the lowest frequencies, depend on the mesh.", "Tunnelling between branches is in the conductivity, and is left out of the shares of the heat and of the medians. Tunnelling isn't calculated again for any figure in grains, with one isotope or without four-phonon scattering.", "The grains' walls are taken to scatter every phonon.", "The heat capacity and the diffusivity too are the vibrations' alone.", "The supercells' electrons are smeared by 0.2 eV, which weakens any anomaly that comes from the Fermi surface.", "Wavevectors q are in the reciprocal axes of the conventional cell.", "The values leave out spin–orbit coupling.", "The remaining notes are on the crystal's structure and ground state.", "A real form can lie above another if it is made at high pressure or temperature. DFT can also misrank two forms, as r²SCAN puts rutile above anatase, and hcp Co above bcc.", "Without a U, r²SCAN can turn an insulating oxide or halide with moments into a metal.", "r²SCAN can give a metal moments that are too large, or that the real one lacks, and can choose the wrong order."], "caution": "The crystal's structure or ground state is in some doubt; see the notes after the results.", "structure": {"cell": {"a": 5.632, "b": 7.657, "c": 5.296}, "sites": [["Ca", "4c", 0.0653, 0.25, 0.4798], ["Ir", "4a", 0, 0, 0], ["O", "4c", 0.4593, 0.25, 0.6082], ["O", "8d", 0.1965, 0.5532, 0.69]], "relaxed_in": "r²SCAN", "starting_structure": "a calculated one from the Materials Project"}, "values": {"conductivity_W_per_m_K": 8.5, "conductivity_by_axis_W_per_m_K": {"a": 9.4, "b": 8.5, "c": 7.5}, "isotopically_pure_conductivity_W_per_m_K": 8.5, "conductivity_in_100_nm_grains_W_per_m_K": 5.8, "lattice_thermal_diffusivity_mm2_per_s": 3.0, "isochoric_heat_capacity_MJ_per_m3_K": 2.86, "heat_carriers": {"median_free_path_nm": 33, "median_speed_km_per_s": 2.9, "median_lifetime_ps": 10, "percent_of_heat_capacity_that_carries_half_the_heat": 1.2}, "frequency_below_which_heat_is_carried_cm-1": {"50%": 73, "90%": 185}, "percent_of_heat_by_frequency_cm-1": {"0 to 50": 22, "50 to 100": 46, "100 to 150": 17, "150 to 200": 6, "200 to 250": 3, "250 to 300": 2, "over 300": 4}, "percent_of_heat_by_branch": {"1": 22, "2": 19, "3": 27, "4": 5, "5": 6, "6": 1, "7 to 60": 20}, "modes_that_carry_the_most_heat": [{"branch": 3, "at": "q = (1/7, 0, 0)", "equivalent_wavevectors": 2, "frequency_cm-1": 54, "speed_km_per_s": 6.2, "lifetime_ps": 41, "percent_of_heat": 4.3}, {"branch": 3, "at": "q = (0, 1/5, 0)", "equivalent_wavevectors": 2, "frequency_cm-1": 54, "speed_km_per_s": 6.0, "lifetime_ps": 31, "percent_of_heat": 3.2}, {"branch": 3, "at": "q = (0, 0, 1/9)", "equivalent_wavevectors": 2, "frequency_cm-1": 38, "speed_km_per_s": 5.4, "lifetime_ps": 50, "percent_of_heat": 3.0}, {"branch": 3, "at": "q = (1/7, 0, 1/9)", "equivalent_wavevectors": 4, "frequency_cm-1": 69, "speed_km_per_s": 6.0, "lifetime_ps": 17, "percent_of_heat": 2.8}, {"branch": 3, "at": "q = (1/7, 1/5, 1/9)", "equivalent_wavevectors": 8, "frequency_cm-1": 83, "speed_km_per_s": 5.4, "lifetime_ps": 12, "percent_of_heat": 2.8}, {"branch": 3, "at": "q = (0, 1/5, 1/9)", "equivalent_wavevectors": 4, "frequency_cm-1": 62, "speed_km_per_s": 5.4, "lifetime_ps": 20, "percent_of_heat": 2.6}, {"branch": 3, "at": "q = (1/7, 1/5, 0)", "equivalent_wavevectors": 4, "frequency_cm-1": 74, "speed_km_per_s": 5.7, "lifetime_ps": 17, "percent_of_heat": 2.5}, {"branch": 1, "at": "q = (0, 1/5, 1/9)", "equivalent_wavevectors": 4, "frequency_cm-1": 35, "speed_km_per_s": 3.1, "lifetime_ps": 41, "percent_of_heat": 1.8}], "heat_capacity_weighted_anharmonic_linewidth_percent_of_frequency": 1.7, "cubic_forces_at_classical_thermal_displacements_percent_of_harmonic": 17, "four_phonon_percent_of_heat_carrying_phonons_scattering": 10, "tunnelling_percent_of_conductivity": 4}, "ground_state": {"method": "r²SCAN", "program": "dft", "energy_above_hull_meV_per_atom": 39, "magnetic_order": "ferromagnetic"}, "notes_on_the_results": {"notes": ["The conductivity would be 12% higher without four-phonon scattering, and unchanged in the relaxation-time approximation.", "Our own correction for the longest sound waves, which phono3py's mesh samples poorly, gives 14% of the conductivity.", "A separate calculation of its harmonic spectrum, by frozen waves, found no imaginary mode at its own wavevectors.", "The remaining notes are on the crystal's structure and ground state.", "The crystal lies 39 meV per atom above another structure of this formula, a measured one (COD 9010357) in space group Cmcm.", "The moments vanish in a run with spin–orbit coupling, so the magnetic order that is given may exist only without it."]}, "run_times": {"this_property": ["Drawing of randomly displaced supercells: 2 s on 4 vCPUs (AMD EPYC).", "r²SCAN single point, 74 runs (spin-polarised): from 47 s (60 atoms, 30 k-points) to 4.5 min (100 atoms, 48 k-points) on 16 vCPUs, summing to 2.3 h.", "phono3py and FourPhonon, phonon Boltzmann transport with three-phonon scattering and randomly sampled four-phonon processes, after a fit of force constants to given forces (20 atoms, 315 three-phonon q-points): 4.8 min on 16 vCPUs (AMD EPYC).", "Together these used 38 vCPU-hours."]}}